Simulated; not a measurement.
{"formula": "SrFeRuO6", "space_group": "P312", "property": "refractive index and optical absorption", "method": {"name": "r²SCAN+U by independent particles, moved to HSE06's gap, without excitons, local fields, phonons or spin–orbit coupling", "program": "dft", "known_error": "We have no test on magnets, and in our tests on 54 other crystals with direct gaps over 1.2 eV, it missed the refractive index measured below the gap by 3% on average."}, "notes": ["The onsets share the error of HSE06's gap. In our tests on 44 magnetic insulators of 3d metals, HSE06 missed the measured gap, mostly an edge of absorption, by 0.7 eV on average, and was usually too wide.", "The remaining notes are on the crystal's structure and ground state.", "r²SCAN+U can choose the wrong magnetic order, or give one to a crystal that really has none."], "caution": "Some of these results are doubtful; see the notes after them.", "values": {"refractive_index_at_long_wavelengths": 2.56, "electronic_permittivity": 6.54, "refractive_index_at_589_nm": 2.97, "refractive_index_at_589_nm_by_polarisation": {"across c": 3.14, "along c": 2.58}, "birefringence_at_long_wavelengths": 0.373, "birefringence_at_589_nm": 0.561, "abbe_number": null, "onset_of_direct_absorption_at_1_per_μm_eV": 2.09, "onset_above_band_gap_eV": 0.42, "onset_of_direct_absorption_at_10_per_μm_eV": 2.45, "direct_absorption_at_589_nm_per_μm": 1.0, "efficiency_of_an_ideal_solar_cell_0.5_μm_thick_by_direct_absorption_percent": 20.4}, "structure": {"cell": {"a": 5.055, "c": 5.324}, "sites": [["Sr", "1a", 0, 0, 0], ["Fe", "1d", "1/3", "2/3", 0.5], ["Ru", "1f", "2/3", "1/3", 0.5], ["O", "6l", 0.3749, -0.0121, 0.6965]], "relaxed_in": "r²SCAN+U (U = 2.5 eV on Fe)", "starting_structure": "a calculated one from the Alexandria database"}, "ground_state": {"method": "r²SCAN+U", "program": "dft", "energy_above_hull_meV_per_atom": 74, "magnetic_order": "antiferromagnetic"}, "notes_on_the_results": {"notes": ["Every transition is moved up by 1.13 eV, which makes the least direct gap 1.67 eV, as in HSE06. That is also its band gap.", "The transition across r²SCAN+U's least direct gap is forbidden or nearly so: its Kane energy 2|p|²/m is under 0.01 eV. No transition at that point up to 3.0 eV higher has a mean Kane energy of 1 eV.", "Direct absorption that is under 1 per μm, but can still matter in a thick piece, begins at the least direct gap of 1.67 eV.", "Some polarisation reaches 1 per μm at 2.02 eV, and at 2.38 eV all of them do, a spread of 0.36 eV. By axis, it is first reached at 2.38 eV across c and 2.02 eV along c.", "Up to 9 eV, the mean ε₂, smoothed, has 5 peaks, of which the lowest in energy and the most prominent are 5.7 at 2.7 eV, 6.5 at 3.1 eV, 9.3 at 4.0 eV and 7.1 at 7.3 eV.", "Light of 589 nm lies above the direct gap, so the index there is the real part of a complex one, which we haven't tested and which can change fast with the wavelength. The mean index rises by 0.5055 from 656 to 486 nm, for an Abbe number of 3.9, which doesn't count, since the crystal absorbs at or near those wavelengths.", "Sunlight (AM1.5G) offers 23.5 mA/cm² above the band gap of 1.67 eV, of which a film 500 nm thick on a mirror, with no reflection at its front, absorbs 16.3. With only the radiative loss of a perfect absorber with that gap, a film's efficiency would be 20.4%. That is as uncertain as the absorption near the edge.", "The shift exceeds the gap that it corrects, so the strength of the absorption near the edge is uncertain. Where that absorption is strong, the index is uncertain too, even at long wavelengths. In a magnet one shift for all transitions is crude, and those within an ion's own shell, which colour many such crystals, are missing.", "HSE06 can hold up moments and open a false gap in a compound of a 4d or 5d metal that is really a metal, as many ruthenates and molybdates are.", "The remaining notes are on the crystal's structure and ground state.", "The crystal has moments on Ru, which has no U, and in our tests on such compounds the gap in r²SCAN+U was typically a third of HSE06's.", "The ground state leaves out spin–orbit coupling, which is strong on Ru, and can change or remove the moments, and with them the order and any gap."]}, "run_times": {"this_property": ["HSE06 single point with band energies (18 atoms, 32 k-points, bands at 2 k-points, spin-polarised): 63 s on 16 vCPUs (AMD EPYC).", "r²SCAN+U single point with independent-particle optics, 2 runs (18 atoms, 256 k-points, spin-polarised): 33 s (1 k-point for the optics, 54 empty bands) and 9.5 min (82 empty bands) on 16 vCPUs (AMD EPYC).", "Together these used 3.0 vCPU-hours."]}}